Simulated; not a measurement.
{"formula": "BaTlInAs2", "space_group": "C2/m", "property": "Bader charges", "method": {"name": "r²SCAN+rVV10, with Bader's analysis of the density", "program": "our DFT code", "known_error": "In our tests on over 100 crystals, our DFT code's and VASP's mean charges of an element differed by 0.01 e in the median, and by about 0.3 e at most, in perchlorates, where our DFT code's match a calculation with all the electrons."}, "notes": ["A Bader charge is not an oxidation state: in a salt it's usually smaller, and in an alloy it also counts how the atoms share the space.", "Our own script averages the atoms' charges, and gives any maximum of the density on a bond between two like atoms of a non-metal or metalloid to those atoms.", "The values leave out spin–orbit coupling."], "caution": "The crystal's structure or ground state is in some doubt; see the notes after the results.", "structure": {"cell": {"a": 16.634, "b": 4.464, "c": 9.57, "beta": 121.69}, "sites": [["Ba", "4i", 0.227, 0, 0.2265], ["Tl", "4i", 0.4337, 0, 0.1058], ["In", "4i", 0.0729, 0, 0.4364], ["As", "4i", 0.1209, 0, 0.7543], ["As", "4i", 0.3641, 0, 0.633]], "relaxed_in": "r²SCAN+rVV10", "starting_structure": "a calculated one from the Alexandria database"}, "values": {"mean_charges_e": {"Ba": 1.35, "Tl": 0.13, "In": 0.73, "As": -1.11}, "mean_basin_volumes_Å3": {"Ba": 28.4, "Tl": 33.9, "In": 22.5, "As": 33.2}}, "ground_state": {"method": "r²SCAN+rVV10", "program": "our DFT code", "energy_above_hull_meV_per_atom": 35, "magnetic_order": "none"}, "notes_on_the_results": {"notes": ["The remaining notes are on the crystal's structure and ground state.", "The crystal's relaxation moved far from the starting structure.", "In r²SCAN+rVV10, a gap as narrow as this crystal's is often half the real one, or less."]}, "run_times": {"this_property": ["Our DFT code, r²SCAN+rVV10 single point with Bader charges (10 atoms, 135 k-points): 17 s on 16 vCPUs (Intel Xeon)."]}}